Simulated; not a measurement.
{"formula": "Ca2MgPt2", "space_group": "C2/c", "property": "optical response and colour of a metal", "method": {"name": "r²SCAN", "program": "dft", "known_error": "In our tests on 21 metals, its reflectance near 633 nm missed the measured one by 4 percentage points in the median, but by 19 to 28 in copper, TiN and AuAl₂, and in an earlier test by 38 in VN."}, "notes": ["The spectrum is that of independent particles, without local fields or spin–orbit coupling. The free electrons' damping isn't calculated, but taken as 0.1 eV. The transitions between bands are smeared by 0.1 eV, and their lifetimes, which would smooth peaks and dips, are left out.", "A reflectance is a flat surface's at normal incidence, and the colour is that of its mirror reflection in daylight. They and ε are means over polarisations. The film is free-standing and has that mean ε, and the sunlight is AM1.5G. The sphere is far smaller than the wavelength, and a value for a range is a mean over photon energy.", "The lowest plasmon is taken as the first energy at which ε₁ rises through zero with an ε₂ under 2, or under 5 if that zero is sharp. The strongest peak of energy loss can lie far higher. Over 8 eV ε₁ often grazes zero, so the plasmon can be many eV wide, and another zero could have counted. Its energy hasn't been tested against measurement."], "caution": "The crystal's structure or ground state is in some doubt; see the notes after the results.", "values": {"unscreened_plasma_energy_of_free_electrons_eV": 3.46, "least_unscreened_plasma_energy_over_polarisations_eV": 2.62, "polarisation_of_plasmon_and_onset": "in the direction in which the crystal conducts best", "lowest_plasmon_eV": 8.48, "interband_onset_eV": null, "reflectance_percent": {"450 nm": 42, "550 nm": 54, "633 nm": 55, "650 nm": 55}, "permittivity_at_633_nm": {"ε1": -3.1, "ε2": 15}, "interband_ε2": {"0.5 eV": 49, "0.75 eV": 54, "1 eV": 29, "1.25 eV": 19, "1.5 eV": 17, "2 eV": 14, "3 eV": 7.4, "5 eV": 5.0}, "plasmonic_quality_−ε1/ε2_at_633_nm": 0.21, "colour_CIELAB": {"L*": 78, "a*": -1, "b*": 10, "C*": 10}, "sunlight_absorbed_by_an_opaque_piece_percent": 43, "daylight_through_a_10_nm_film_percent": 35, "width_of_hyperbolic_range_eV": 0.0, "absorption_of_a_small_sphere_in_water_um2_per_um3": {"400 to 700 nm": 25, "700 to 1350 nm": 7.1}, "mean_interband_ε2_from_800_to_2500_nm": 33}, "structure": {"cell": {"a": 10.109, "b": 5.674, "c": 8.009, "beta": 104.04}, "sites": [["Ca", "8f", 0.1491, 0.1425, 0.1474], ["Mg", "4e", 0, 0.6181, 0.25], ["Pt", "8f", 0.1353, 0.3586, 0.5068]], "relaxed_in": "r²SCAN", "starting_structure": "a calculated one from the Alexandria database"}, "ground_state": {"method": "r²SCAN", "program": "dft", "energy_above_hull_meV_per_atom": 9, "magnetic_order": "none"}, "notes_on_the_results": {"notes": ["The free electrons' plasma energy is 3.46 eV (4.0 at 25° from a, 3.6 along b and 2.6 at 39° from c). The plasmon is given for light polarised in the direction in which the crystal conducts best. With the transitions between bands, the lowest plasmon lies at 8.48 eV, where that polarisation's ε₁ rises through zero and ε₂, with the free electrons' part, is 1.6.", "For light polarised in the direction in which the crystal conducts best, the ε₂ of the transitions between bands is already over 1 at 0.3 eV, the lowest energy that is looked at, so no onset is given. A clear window, in which it stays under 1 just above the plasmon, is looked for only where the plasmon lies under 5 eV.", "At 633 nm, depending on the polarisation, the reflectance runs from 51 to 58%, a contrast of 7 points.", "The absorption of a small sphere of it in water has no strong, clear peak between 0.5 and 5 eV, but rises to 101 μm² per μm³ by 5 eV. The sphere's plasmon needs ε₁ near −3.5 and a small ε₂.", "From 2.52 eV to 4.58 eV, ε₁ is negative for one polarisation and positive for another, and that is the widest of several such stretches. But to count as hyperbolic it has to be larger in size than ε₂ in both, and no such range is 0.05 eV wide. Within that stretch it comes nearest at 3.64 eV, where ε is −3.4 + 5.7i at 17° from a and 2.5 + 6.7i along b.", "The remaining notes are on the crystal's structure and ground state.", "The crystal lies 9 meV per atom above another structure of this formula, one from the Materials Project in space group Immm."]}, "run_times": {"this_property": ["r²SCAN single point with independent-particle optics (10 atoms, 300 k-points, 170 bands, k·p interpolation between the k-points): 64 s on 16 vCPUs (AMD EPYC)."]}}